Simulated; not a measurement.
{"formula": "CuMgMn3O8", "space_group": "C2/m", "property": "band gap", "method": {"name": "HSE06, without phonons or spin–orbit coupling", "program": "dft", "known_error": "In our tests on 44 magnetic insulators of 3d metals, HSE06 missed the measured gap, mostly an edge of absorption, by 0.7 eV on average, and was usually too wide."}, "notes": ["The least direct gap is taken within one spin.", "Excitations within a partly filled d shell can absorb light far below this gap.", "Coordinates of k are in the reciprocal axes of the conventional cell.", "The remaining notes are on the crystal's structure and ground state.", "r²SCAN binds monovalent Cu in oxides too weakly against divalent Cu and the metal, by about 0.1 eV for each Cu atom in our test against measurement. So it makes Cu₂O unstable against CuO and Cu, though the real one is stable.", "r²SCAN+U can choose the wrong magnetic order, or give one to a crystal that really has none."], "structure": {"cell": {"a": 10.087, "b": 5.768, "c": 5.611, "beta": 118.91}, "sites": [["Cu", "2a", 0, 0, 0], ["Mg", "2d", 0, 0.5, 0.5], ["Mn", "2c", 0, 0, 0.5], ["Mn", "4f", 0.25, 0.25, 0.5], ["O", "4i", 0.2181, 0, 0.6971], ["O", "4i", 0.2739, 0, 0.309], ["O", "8j", 0.0329, 0.2276, 0.2892]], "relaxed_in": "r²SCAN+U (U = 1.7 eV on Mn)", "starting_structure": "a calculated one from the Materials Project"}, "values": {"band_gap_eV": 3.06, "gap_type": "indirect", "valence_top_at": "Γ", "conduction_bottom_at": "zone-boundary point k = (1, 0, 0)", "least_direct_gap_eV": 3.36, "least_direct_gap_at": "zone-boundary point k = (1, 0, 0)", "sizes_of_the_largest_moments_within_atomic_spheres_μB": {"Mn": 2.69, "Cu": 0.76}}, "ground_state": {"method": "r²SCAN+U", "program": "dft", "energy_above_hull_meV_per_atom": 56, "band_gap_eV": 1.09, "magnetic_order": "ferrimagnetic"}, "notes_on_the_results": {"notes": ["Both edges belong to the majority spin.", "The remaining notes are on the crystal's structure and ground state.", "The crystal's relaxation began in space group R-3m with 13 atoms in the primitive cell, and didn't keep that symmetry."]}, "run_times": {"this_property": ["HSE06 single point with band energies (13 atoms, 48 k-points, bands at 2 k-points, spin-polarised): 36 s on 16 vCPUs (AMD EPYC)."]}}